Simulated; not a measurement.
{"formula": "Sn3N4", "space_group": "Fd-3m", "property": "an insulator's gap by self-consistent GW, the same whatever the starting functional", "method": {"name": "QSGW, starting from the crystal as relaxed in r²SCAN", "program": "VASP 6.6.1; our DFT code", "as_run": ["QSGW, by VASP on top of our DFT code's G₀W₀, on the structure that r²SCAN relaxed in our DFT code, without spin–orbit coupling or phonons. Starting from HSE06, the levels and orbitals are iterated in both G and the screening."], "by_quantity": ["band gap, least direct gap: QSGW"], "in_general": "Quasiparticle self-consistent GW iterates the levels and orbitals until they reproduce themselves, so it doesn't depend on the starting functional. Its screening lacks the attraction between electrons and holes and is too weak, so its gaps were 0.55 eV wider than measured ones on average over 154 crystals (Großmann and colleagues, 2025). Spin–orbit coupling and phonons, which both narrow gaps, are left out. Our DFT code calculates the first step and VASP the further cycles. Our own scripts extrapolate the first step in plane waves and k-points, add the cycles' change, corrected for their coarse mesh, and interpolate onto denser bands."}, "notes": ["QSGW, by VASP on top of our DFT code's G₀W₀, on the structure that r²SCAN relaxed in our DFT code, without spin–orbit coupling or phonons. Starting from HSE06, the levels and orbitals are iterated in both G and the screening."], "caution": "Some of these results are doubtful; see the notes after them.", "structure": {"origin_choice": 2, "cell": {"a": 9.037}, "sites": [["Sn", "8a", 0.125, 0.125, 0.125], ["Sn", "16d", 0.5, 0.5, 0.5], ["N", "32e", 0.259, 0.259, 0.259]], "relaxed_in": "r²SCAN", "starting_structure": "a calculated one from the Materials Project"}, "values": {"band_gap_by_QSGW_in_eV": 2.09, "least_direct_gap_by_QSGW_in_eV": 2.09}, "notes_on_the_results": {"notes": ["Band gap by QSGW: 2.09 eV, direct, at Γ. Other k-points, in another valley or along a flat band, lie so near an edge in energy that whether the gap is direct is too close to tell. Taken at face value, the valence band is about as high at a point near k = (0.62, 0.62, 0) as at Γ. Here k is in the reciprocal axes of the conventional cell.", "Between the two edge states HSE06 gives a gap of 1.64 eV, one step of GW from it gives 1.88 and QSGW gives 2.09.", "Spin–orbit coupling changes r²SCAN's gap by under 0.02 eV, which isn't included."], "on_the_method": {"caveats": ["The numerical error is about ±0.08 eV, its largest part from the first step's extrapolations."], "uncertainty_of_the_calculation": {"band gap": "0.08 eV"}}}, "run_times": {"this_calculation": ["Our DFT code, G₀W₀@HSE06 quasiparticle energies with their ground state (14 atoms, 3×3×3 k-mesh, 481 bands, 100 eV screening cutoff): 29 s on 4 vCPUs (AMD EPYC).", "Our DFT code, G₀W₀@HSE06 quasiparticle energies with their ground state (14 atoms, 4×4×4 k-mesh, 481 bands, 100 eV screening cutoff): 29 s on 16 vCPUs (AMD EPYC).", "Our DFT code, G₀W₀@r²SCAN quasiparticle energies with their ground state, 4 runs (14 atoms, 4 k-points): from 5 s (481 bands, 100 eV screening cutoff) to 37 s (1,842 bands, 260 eV screening cutoff) on 4 vCPUs (AMD EPYC), summing to 63 s.", "Our DFT code, r²SCAN single point with band energies (14 atoms, 5×5×5 k-mesh, bands at 7 k-points): 4 s on 4 vCPUs (AMD EPYC).", "Our DFT code, r²SCAN+SOC single point with band energies (14 atoms, 5×5×5 k-mesh, with a search for the band edges over many further k-points): 9 s on 16 vCPUs (Intel Xeon)."]}}